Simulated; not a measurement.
{"step": "Mo(CH2CHCH2)(CO)* → Mo(CO)* + CH2CHCH2*", "face": "Mo(111)", "about": "Part of a network of reactions for the thermal atomic layer deposition of Mo on itself. The slab was cut from the crystal at rev-vdW-DF2's lattice (a = 3.149 Å), and is 9.7 Å thick, with its lowest 50% of atoms held. In rev-vdW-DF2 its surface energy is 8% above that of the lowest face that was tried, (110). In rev-vdW-DF2's tests of this slab with Cl, CO and an adatom, a finer k-mesh than the energies' moved an energy of adsorption by up to 0.03 eV (1.5%), a wider cell (where the site was the same) by 0.010 eV (0.6%), and more held layers by 0.06 eV (3.7%), where the percentages are of those energies' mean size.", "method": "Plane-wave PAW DFT in our DFT code. rev-vdW-DF2 made the structures and vibrations, from starts that learned potentials proposed, and r²SCAN+rVV10, optB88-vdW and RPBE are single points on those structures. optB88-vdW is close kin to rev-vdW-DF2, so their agreement shows little, and RPBE has no dispersion, so it binds large fragments too weakly. A star marks what is adsorbed. Each fragment is alone in its cell on a clean face, where a film that grows is crowded and rough. Energies are electronic, with no zero-point energy unless they say so. The slab is Mo84, with its lowest 42 atoms held, in a cell of 1.20 nm² by 27.5 Å, with a dipole correction. Its k-mesh is 2×2 shifted for structures and 3×3 shifted for energies, which are extrapolated from a Gaussian smearing of 0.2 eV. Each energy had a search for lower electronic states. rev-vdW-DF2's also tested for a magnet, and the other methods have spin only where it found one. Wavenumbers are with the slab held still, so by the reduced mass the stretch of a bond to one of its atoms is too low, by up to about half where that atom is much the lighter. Reactants and products are each at their lowest found, and apart, from runs that aren't among those timed here. Atoms count as bonded within 1.22 times the sum of their covalent radii plus 0.1 Å, and hollows of different stacking aren't told apart.", "search": "The learned potential PET-MAD began 32 scans, and refined the lowest. Another learned potential climbed from 32 copies of the lowest tops. DFT tried 3 of the lowest paths, and a lower one may exist. Moves between sites and conformers are taken to be faster than the step. One calculator jumped between all these structures, which is the likely cause of any warning on its trajectory's energy.", "known_errors": ["Against 15 barriers of small molecules on Ru, Rh, Ir and NiAl, derived from measurements (three are those of functionals that match molecular beams, one of them RPBE), the mean absolute error was 0.41 eV (46% of the mean size) in rev-vdW-DF2, 0.50 (55%) in r²SCAN+rVV10, 0.35 (39%) in optB88-vdW and 0.16 (18%) in RPBE. On average rev-vdW-DF2 put the 7 from the gas 0.56 eV (77%) too low, the 5 splittings on the surface 0.29 eV (31%) too low and the 3 recombinations 0.28 eV (22%) too high. In rev-vdW-DF2, 29 differences between them of over 0.2 eV (0.87 on average) were 58% off, and 86% had the right sign. So rev-vdW-DF2 missed our pass mark (0.2 eV and 25%, with differences under 50% off and 85% right in sign). RPBE met it. Trends between faces are barely tested. No measured case had a halogen, a precursor or a large ligand, or was on Mo or a silicide.", "In all 26 whole reactions that were checked against tabulated enthalpies (of metal halides, carbonyls and RuO₄), all four methods put the way from the gaseous precursor to the film too far uphill, by a mean 1.6 to 1.9 eV a molecule (47% to 57% of the mean size). Their spread doesn't show this error, and how it's shared among the steps is unknown.", "A random 162 steps were searched again on PET-MAD alone, about three times as hard and from another seed. In rev-vdW-DF2 its top was over 0.1 eV lower (about 14% of a typical barrier) in 24, and that much higher in 11. Only 10 of the lower ones were converged saddles that lead to the products, and those were at most 0.5 eV lower.", "As a test of the program alone, VASP made r²SCAN+rVV10 single points on the same structures for 1099 steps of smaller fragments without spin. Its barriers differed from our DFT code's by a mean 0.004 eV (0.6% of their mean size), and by at most 0.03."], "outcome": "The top is a saddle that was converged on DFT's forces, with a negative curvature along its mode. DFT relaxations from its two sides gave the structures before and after it. Those could stop at 0.05 eV/Å, so either may be a shelf and no true minimum. It's the highest point of a path of several stages, not all of which DFT followed.", "top_above_the_reactants_eV": {"rev-vdW-DF2": 0.67, "r²SCAN+rVV10": 0.66, "optB88-vdW": 0.67, "RPBE": 0.82, "range": "0.16 eV, 23% of their mean size (0.01 eV without RPBE)"}, "reaction_energy_eV": {"rev-vdW-DF2": 0.43, "r²SCAN+rVV10": 0.4, "optB88-vdW": 0.37, "RPBE": 0.41, "range": "0.06 eV, 15% of their mean size (0.06 eV without RPBE)", "signs": "agree"}, "rates": {"about": "By transition-state theory, at kT/h over the highest in free energy of the top and the two sides, with no tunnelling, diffusion or count of equivalent paths. Where two fragments meet, a constant is per site, and is to be multiplied by both coverages. The adsorbate's atoms vibrate harmonically on a rigid slab, with imaginary modes and those under 50 cm⁻¹ raised to that, which understates the entropy of what is loosely bound.", "°C": [200, 300, 400], "forward": {"rev-vdW-DF2_zero_point_change_to_the_top_eV": -0.06, "rev-vdW-DF2_prefactor_over_the_top_at_300_°C_per_s": "1.1e+13", "log10_rate_constant_per_s": {"rev-vdW-DF2": [6.5, 7.7, 8.5], "r²SCAN+rVV10": [6.7, 7.8, 8.6], "optB88-vdW": [6.6, 7.7, 8.5], "RPBE": [5.0, 6.4, 7.5], "range": [1.7, 1.4, 1.1], "range_without_RPBE": [0.2, 0.1, 0.1]}}, "backward": {"rev-vdW-DF2_zero_point_change_to_the_top_eV": -0.05, "rev-vdW-DF2_prefactor_over_the_top_at_300_°C_per_s": "1.6e+12", "log10_rate_constant_per_s": {"rev-vdW-DF2": [10.1, 10.5, 10.7], "r²SCAN+rVV10": [9.9, 10.3, 10.6], "optB88-vdW": [9.6, 10.0, 10.3], "RPBE": [8.4, 9.1, 9.5], "range": [1.7, 1.4, 1.2], "range_without_RPBE": [0.5, 0.5, 0.4]}}}, "in_rev-vdW-DF2": {"apart": {"Mo(CH2CHCH2)(CO)*": "Mo to 7 Mo; C to 1 Mo (×2); C to 2 Mo; O to 2 Mo", "Mo(CO)*": "Mo to 7 Mo; C to 1 Mo; O to 2 Mo", "CH2CHCH2*": "C to 1 Mo; C to 2 Mo (×2)"}, "along_the_path": {"before": {"eV_against_the_top_on_the_structures_mesh": -0.42, "parting_Mo1–C5_Å": 2.49, "bonded": "Mo to 7 Mo; C to 2 Mo (×2); C to 1 Mo (×2); O to 2 Mo"}, "top": {"eV_against_the_top_on_the_structures_mesh": 0.0, "parting_Mo1–C5_Å": 3.42, "bonded": "Mo to 7 Mo; C to 2 Mo (×2); H to 1 Mo; C to 1 Mo (×2); O to 2 Mo"}, "after": {"eV_against_the_top_on_the_structures_mesh": -0.09, "parting_Mo1–C5_Å": 3.75, "bonded": "Mo to 7 Mo; C to 3 Mo; H to 1 Mo (×2); C to 1 Mo (×2); C to 2 Mo; O to 2 Mo"}}, "at_the_top": {"bonds_to_the_slab_Å": {"Mo1–Mo(s)": [2.51, 2.63, 2.7, 2.91, 2.94, 3.13, 3.18], "C2–Mo(s)": [2.36, 2.4], "H3–Mo(s)": [2.08], "C5–Mo(s)": [2.21], "C7–Mo(s)": [2.34, 2.54], "C10–Mo(s)": [2.26], "O11–Mo(s)": [2.34, 2.38]}, "own_bonds_Å": {"C2–H3": 1.15, "C2–C5": 1.5, "C5–C7": 1.5, "Mo1–C10": 1.97, "C10–O11": 1.26}, "bader_charge_e": -1.75, "bader_charges_e": {"Mo1": 0.3, "C2": -0.36, "C5": -0.22, "C7": -0.36, "C10": 0.12, "O11": -1.17}, "work_function_eV": {"clean": 4.27, "with_it": 4.14}, "d_band_centre_of_the_bonded_atoms_when_clean_eV": -0.16, "largest_move_of_a_slab_atom_Å": 0.15, "wavenumbers_cm-1": "73 96 113 130 134 151 191 195 304 312 350 393 410 438 508 556 622 694 869 940 1026 1084 1134 1202 1252 1289 1315 1334 2457 2559 2951 2970 2999", "structure_Å": "Mo1 0.00 0.00 0.96; C2 -3.37 1.48 1.58; H3 -4.35 2.04 1.80; H4 -3.35 0.60 2.25; C5 -2.24 2.41 1.89; H6 -1.72 2.21 2.84; C7 -2.34 3.87 1.54; H8 -3.44 4.14 1.53; H9 -1.82 4.50 2.27; C10 0.57 -1.80 1.51; O11 0.99 -2.99 1.57; Mo(s) -0.09 0.20 -1.54; Mo(s) -2.68 0.71 -0.59; Mo(s) 0.75 -2.27 -0.69; Mo(s) 1.59 2.16 -0.67; Mo(s) -0.96 2.64 0.10; Mo(s) 2.46 -0.25 0.09; Mo(s) -1.84 -1.77 0.08; Mo(s) -5.16 1.23 0.06; Mo(s) -1.80 5.04 -0.65; Mo(s) 1.56 -4.69 0.07"}}, "doubts": ["Some of these results are doubtful; see the notes after them."], "notes_on_the_results": {"doubts": ["On a rigid slab the saddle has no imaginary mode, so its lowest one is left out of the rates."]}, "run_times": ["a search for a fragment's poses with the learned potential PET-MAD (95 atoms): 808 s on 16 vCPUs (AMD EPYC).", "a search for a step's saddles with the learned potential PET-MAD (95 atoms): 1,278 s on 16 vCPUs (AMD EPYC).", "rev-vdW-DF2 search for a saddle and its ends in our DFT code, with the learned potential PET-MAD choosing the steps (95 atoms): 2,611 s on 16 vCPUs (AMD EPYC).", "rev-vdW-DF2 relaxation of a slab in our DFT code (84 atoms): 71 s on 16 vCPUs (Intel Xeon).", "rev-vdW-DF2 single point on a slab in our DFT code, with a search for lower electronic states, 3 runs (84 to 95 atoms): 73 to 746 s each on 16 vCPUs (AMD EPYC, Intel Xeon).", "r²SCAN+rVV10 single point on a slab in our DFT code, with a search for lower electronic states, 2 runs (84 to 95 atoms): 220 to 469 s each on 16 vCPUs (AMD EPYC, Intel Xeon).", "optB88-vdW single point on a slab in our DFT code, with a search for lower electronic states, 2 runs (84 to 95 atoms): 70 to 122 s each on 16 vCPUs (AMD EPYC).", "RPBE single point on a slab in our DFT code, with a search for lower electronic states, 2 runs (84 to 95 atoms): 80 to 87 s each on 16 vCPUs (AMD EPYC).", "searches for saddles and their ends with a learned potential, and not DFT (95 atoms): 42 s on one shared H100.", "rev-vdW-DF2 force constants of an adsorbate by finite differences in our DFT code, 2 runs (95 atoms): 769 to 2,832 s each on 16 vCPUs (AMD EPYC, Intel Xeon)."]}